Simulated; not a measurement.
{"formula": "Tl2Y2ZrSe6", "space_group": "C2/m", "property": "spin–orbit splittings at the band edges", "method": {"name": "r²SCAN with spin–orbit coupling", "program": "dft", "known_error": "In our tests on 11 semiconductors with no atom heavier than tellurium, r²SCAN's split-off energies were typically 5% under the measured ones (in Carrier and Wei, arXiv:cond-mat/0403409), while its gaps are usually too narrow, and its spin splittings have had only one test against measurement (Sakano et al., arXiv:1205.3005)."}, "notes": ["The bands, and so the gap, were made self-consistent with spin–orbit coupling, with no atom moved.", "The crystal has an inversion, which with time reversal keeps every level twofold, so no band's spins are split.", "Coordinates of k are in the reciprocal axes of the conventional cell.", "The remaining notes are on the crystal's structure and ground state.", "Without spin–orbit coupling, a narrow gap in r²SCAN+rVV10 of a compound of Sb, Te, Hg or Tl can be too wide as well as too narrow."], "values": {"r²SCAN_gap_without_the_coupling_eV": 1.2, "r²SCAN_gap_with_the_coupling_eV": 1.15, "valence_top_at": "zone-boundary point k = (0, 0, 0.5)", "conduction_bottom_at": "zone-boundary point k = (0, 1, 0)", "valence_spin_splitting_meV": 0, "valence_spin_splitting_coefficient_α_eV_Å": 0, "conduction_spin_splitting_meV": 0, "conduction_spin_splitting_coefficient_α_eV_Å": 0}, "structure": {"cell": {"a": 6.987, "b": 12.072, "c": 8.06, "beta": 107.29}, "sites": [["Tl", "4g", 0, 0.1699, 0], ["Y", "4h", 0, 0.3326, 0.5], ["Zr", "2c", 0, 0, 0.5], ["Se", "4i", 0.2482, 0, 0.2957], ["Se", "8j", 0.2299, 0.1581, 0.7036]], "relaxed_in": "r²SCAN+rVV10", "starting_structure": "a calculated one from the Alexandria database"}, "ground_state": {"method": "r²SCAN+rVV10", "program": "dft", "energy_above_hull_meV_per_atom": 18, "magnetic_order": "none"}, "notes_on_the_results": {"notes": ["Without the coupling, the valence edge at the zone-boundary point k = (0, 0, 0.5) has three levels within 657 meV. With it, the second pair of levels there lies 565 meV lower than the first, and the third 888 meV lower. The closest fit to one threefold level has a split-off energy of 417 meV. That doesn't count as a value, since levels so far apart may be unrelated, and fit by chance.", "Without the coupling, the conduction edge isn't a threefold level that lies clear of the other bands, so it gets no split-off energy."]}, "run_times": {"this_property": ["r²SCAN single point, 2 runs (11 atoms): 8 s (30 k-points) and 17 s (108 k-points) on 4 vCPUs (Intel Xeon).", "r²SCAN single point with band energies (11 atoms, 30 k-points, bands at 77 k-points): 7 s on 16 vCPUs (AMD EPYC).", "r²SCAN single point with band energies, 2 runs (11 atoms, 30 k-points): 12 s (bands at 10 k-points) and 15 s (bands at 20 k-points) on 4 vCPUs (Intel Xeon).", "r²SCAN+SOC single point with band energies (11 atoms, 30 k-points, with a search for the band edges over many further k-points): 15 s on 16 vCPUs (AMD EPYC).", "Together these used 9.3 vCPU-minutes."]}}